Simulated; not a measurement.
{"formula": "ScInTe3", "space_group": "Cmc2_1", "property": "point defect", "of": {"defect": "N on Te's site", "site": ["Te", "4a", 0, 0.3964, 0.695]}, "method": {"name": "HSE06 supercell at one k-point, with the atoms held where r²SCAN+rVV10 left them after a search in PBEsol, and corrected for its size", "program": "VASP 6.6.1, with our DFT code for the band gap and the permittivities, and pydefect 0.10.1 for the correction", "known_error": "Only two deep acceptors' levels were checked, which were 0.06 and 0.13 eV deeper than measured."}, "notes": ["Only the nearest neighbours are listed, so longer bonds may be left out.", "A shallow level's depth isn't the hybrid's own, since the model takes its mass and permittivity from the study in r²SCAN.", "The remaining notes are on the crystal's structure and ground state.", "Without spin–orbit coupling, a narrow gap in r²SCAN+rVV10 of a compound of Sb, Te, Hg or Tl can be too wide as well as too narrow.", "With spin–orbit coupling a gap in r²SCAN+rVV10 is usually too narrow, so it needn't be nearer the real one than the gap without."], "caution": "Some of these results are doubtful; see the notes after them.", "structure": {"cell": {"a": 4.281, "b": 21.829, "c": 7.065}, "sites": [["Sc", "4a", 0, 0.1675, 0], ["In", "4a", 0, 0.3809, 0.0804], ["Te", "4a", 0, 0.0582, 0.7542], ["Te", "4a", 0, 0.2683, 0.2816], ["Te", "4a", 0, 0.3964, 0.695]], "relaxed_in": "r²SCAN+rVV10", "starting_structure": "a calculated one from the Alexandria database"}, "values": {"host_band_gap_eV": 1.16, "stable_charges": [0, -1], "transition_levels": [{"charges": "0/-1", "above_valence_band_eV": 0.03, "below_conduction_band_eV": 1.13, "kind": "shallow acceptor"}]}, "ground_state": {"method": "r²SCAN+rVV10", "program": "our DFT code", "energy_above_hull_meV_per_atom": 18, "magnetic_order": "none"}, "notes_on_the_results": {"notes": ["Charges from +1 to −1 were calculated, in a supercell of 50 atoms whose images lie 11.1 Å apart. There, at one mean-value k-point, away from Γ, VASP relaxed twelve defect structures with PBEsol, and then, with r²SCAN+rVV10, the best at each charge that the defect held. A relaxation stops, often at its first step in the second functional, once it is predicted to gain under 4 meV more in the first or 8 meV in the second, and that gain is counted. One that runs out of steps may have up to 50 meV left. The size correction (after Kumagai and Oba) uses a static permittivity of 9.3 to 18.2 by axis. Of three sites it is on the one that is lowest at a charge of −1, by 0.04 and 0.69 eV in PBEsol. Its other charges were started only there, and on another site its levels may differ.", "VASP then ran HSE06 on two of the defect's structures and on the perfect cell, with the atoms held. Those are the states that were stable in r²SCAN or might become so, and the hybrid hasn't tested any other charge. The valence-band top is the perfect cell's highest level, moved by r²SCAN's step from its k-point to the true top, and the gap of 1.2 eV is HSE06's by our DFT code. These values leave out spin–orbit coupling, which narrows the ground state's gap by 0.27 eV.", "As the Fermi level rises through the gap, the defect's charge goes from 0 to −1. (0/−1) is shallow: no deeper state of its hole was found, and a hydrogen-like model with a calculated band mass of 0.44 free-electron masses binds it by roughly 0.029 eV. No positive state was found to be stable in the gap.", "Counting from the valence-band top, the study from r²SCAN+rVV10's energies, in the same gap, has (0/−1) shallow, about 0.029 eV from the valence-band top by a hydrogen-like model.", "At a charge of −1, it has 2 Sc at 1.99 Å and 1 In at 2.14 Å, where Te had 1 In at 2.74 Å and 2 Sc at 2.90 Å, and lies 0.8 Å off the site.", "In HSE06 some of the charge is in a band at a charge of 0, so that state is left out.", "These further numbers aren't settled. A state at a charge of 0 isn't counted, since some of the charge is in a band. If it is counted, then by HSE06's own states, at 0 and −1, (0/−1) lies 0.12 eV inside the valence band. The energy of so spread a hole depends on the cell. At its one k-point, the perfect crystal's highest filled level lies 0.35 eV below the valence-band top, and the hole gains up to 0.08 eV by exchange with itself."]}, "run_times": {"this_property": ["Our DFT code, r²SCAN single point, 2 runs (10 atoms): 9 s (36 k-points) and 17 s (120 k-points) on 4 vCPUs (AMD EPYC 9R45).", "Our DFT code, r²SCAN single point with band energies (10 atoms, 60 k-points, bands at 103 k-points): 14 s on 16 vCPUs (AMD EPYC).", "Our DFT code, r²SCAN single point with band energies, 2 runs (10 atoms): 17 s (60 k-points, bands at 16 k-points) and 19 s (80 k-points, bands at 4 k-points) on 4 vCPUs.", "Our DFT code, HSE06 single point (10 atoms, 80 k-points): 1.8 min on 32 vCPUs (AMD EPYC).", "Our DFT code, r²SCAN DFPT Γ-point phonons, permittivity and Born charges with their ground state (10 atoms, 60 k-points, 240-point k-mesh for the density and further k-points of its own for the field's response): 16 min on 4 vCPUs (Intel Xeon Platinum 8488C).", "pydefect, finite-size charge corrections, 12 runs: 2 to 3 s each on 4 vCPUs (AMD EPYC), summing to 27 s.", "Its runs, timed or not, include those on the perfect crystal, and the semilocal search for the defect's structures."]}}